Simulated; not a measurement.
{"formula": "RbAmS4", "space_group": "P4/nbm", "property": "electric field gradients and quadrupole couplings", "method": {"name": "r²SCAN+rVV10", "program": "dft", "known_error": "In our tests on 74 crystals, none a known magnet or with a U, 83 quadrupole couplings lay typically 10% from the measured ones, but small ones can be far off, and in four salts with nearly degenerate d orbitals Fe's Mössbauer splittings were mostly 1.6 to 3 times too large."}, "notes": ["The gradients are for atoms at rest. Vzz is the tensor's principal value of largest size. A coupling is the size of eQVzz/h, for the isotope's tabulated quadrupole moment Q (Stone, IAEA, INDC(NDS)-0833, 2021).", "Spin–orbit coupling is left out, which can move the gradients at and beside Am. In our tests it moved some heavy elements' by next to nothing, and Bi's in Bi₂Se₃ by over half.", "The gradients are those of the magnetic state, whose order, uneven filling of the orbitals or slight distortion can give a site a gradient or an asymmetry that the structure's symmetry forbids. Where it makes a site's atoms differ, the largest is given. An NQR line leaves out the hyperfine field of that order, which would split it.", "The remaining notes are on the crystal's structure and ground state.", "Nearly all the compounds of Am from which the hull is built are copies of like elements' compounds, so a missing competing phase is likelier than usual.", "A partly filled 5f shell has several states in r²SCAN, and a calculation can end in one that is up to 0.1 eV per atom above the lowest, with another gap and another ranking of the magnetic orders. In our tests against measurement, r²SCAN bound trivalent americium too weakly, by about 0.8 eV for each Am atom, and tetravalent by 0.4. So it can make americium divalent where it really isn't.", "The ground state's moments on americium are the spins alone, without the orbital moments that spin–orbit coupling brings. In trivalent americium, the usual kind, the orbital moment cancels the spin, so americium may really have no moment.", "r²SCAN puts the filled 5f levels of americium too high and the empty ones too low, which can close a gap, and then makes its magnetic order unreliable.", "The ground state's two gaps alone don't show whether spin–orbit coupling has inverted the bands.", "r²SCAN+rVV10 can give a metal moments that are too large, or that the real one lacks, and can choose the wrong order."], "caution": "Some of these results are doubtful; see the notes after them.", "structure": {"origin_choice": 2, "cell": {"a": 5.97, "c": 8.266}, "sites": [["Rb", "2a", 0.25, 0.25, 0], ["Am", "2b", 0.25, 0.25, 0.5], ["S", "8m", 0.1261, 0.8739, 0.2971]], "relaxed_in": "r²SCAN+rVV10", "starting_structure": "a guess, made by putting other elements into another crystal's structure, with its cell estimated from like compounds, by learned potentials and a fit to DFT's volumes"}, "values": {"sites": {"Rb": {"Vzz_1e21_V_per_m2": -4.85, "asymmetry": 0.0, "Vzz_axis": "along c", "isotope": "87Rb", "quadrupole_coupling_size_MHz": 15.6, "highest_NQR_line_MHz": 7.82}, "Am": {"Vzz_1e21_V_per_m2": null}, "S": {"Vzz_1e21_V_per_m2": 24.4, "asymmetry": 0.19, "isotope": "33S", "quadrupole_coupling_size_MHz": 40.9, "highest_NQR_line_MHz": 20.6}}}, "ground_state": {"method": "r²SCAN+rVV10", "program": "dft", "energy_above_hull_meV_per_atom": 2, "magnetic_order": "ferromagnetic", "kind_of_order_is_decided_in_this_method": false}, "notes_on_the_results": {"notes": ["In 10²¹ V/m², Vzz comes out as +2.6 (asymmetry 0.00) at Am. That isn't given as a value, since the f shell may be partly filled, and this calculation can't be relied on for which of its orbitals are filled.", "At S, a coarser mesh of k-points may change the gradient by up to a quarter, or by 0.04 × 10²¹ V/m² where it is small.", "The remaining notes are on the crystal's structure and ground state.", "The magnetic order is undecided, since the lowest states are too close to rank with confidence."]}, "run_times": {"this_property": ["r²SCAN+rVV10 single point with electric field gradients, 2 runs (12 atoms, spin-polarised): 40 s (294 k-points) and 49 s (640 k-points) on 16 vCPUs (Intel Xeon)."]}}